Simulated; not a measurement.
{"formula": "Sc4RuZnGa2", "space_group": "R-3m", "property": "optical response and colour of a metal", "method": {"name": "r²SCAN", "program": "dft", "known_error": "In our tests on 21 metals, its reflectance near 633 nm missed the measured one by 4 percentage points in the median, but by 19 to 28 in copper, TiN and AuAl₂, and in an earlier test by 38 in VN."}, "notes": ["The spectrum is that of independent particles, without local fields or spin–orbit coupling. The free electrons' damping isn't calculated, but taken as 0.1 eV. The transitions between bands are smeared by 0.1 eV, and their lifetimes, which would smooth peaks and dips, are left out.", "A reflectance is a flat surface's at normal incidence, and the colour is that of its mirror reflection in daylight. They and ε are means over polarisations. The film is free-standing and has that mean ε, and the sunlight is AM1.5G. The sphere is far smaller than the wavelength, and a value for a range is a mean over photon energy. The dip is the lowest clear local minimum from 390 to 750 nm, and its place is only rough.", "The lowest plasmon is taken as the first energy at which ε₁ rises through zero with an ε₂ under 2, or under 5 if that zero is sharp. The strongest peak of energy loss can lie far higher. Over 8 eV ε₁ often grazes zero, so the plasmon can be many eV wide, and another zero could have counted. Its energy hasn't been tested against measurement."], "values": {"unscreened_plasma_energy_of_free_electrons_eV": 2.97, "least_unscreened_plasma_energy_over_polarisations_eV": 2.91, "polarisation_of_plasmon_and_onset": "none, as they are those of the mean ε", "lowest_plasmon_eV": 13.82, "interband_onset_eV": null, "reflectance_percent": {"450 nm": 46, "550 nm": 49, "633 nm": 46, "650 nm": 47}, "permittivity_at_633_nm": {"ε1": 5.2, "ε2": 16}, "dip_in_reflectance": {"wavelength_nm": 450, "reflectance_percent": 46}, "interband_ε2": {"0.5 eV": 68, "0.75 eV": 43, "1 eV": 28, "1.25 eV": 24, "1.5 eV": 21, "2 eV": 17, "3 eV": 17, "5 eV": 8.5}, "colour_CIELAB": {"L*": 75, "a*": -3, "b*": 2, "C*": 3}, "sunlight_absorbed_by_an_opaque_piece_percent": 47, "daylight_through_a_10_nm_film_percent": 25, "width_of_hyperbolic_range_eV": 0.0, "absorption_of_a_small_sphere_in_water_um2_per_um3": {"400 to 700 nm": 13, "700 to 1350 nm": 6.1}, "mean_interband_ε2_from_800_to_2500_nm": 34}, "structure": {"cell": {"a": 4.662, "c": 22.783}, "sites": [["Sc", "6c", 0, 0, 0.1222], ["Sc", "6c", 0, 0, 0.373], ["Ru", "3a", 0, 0, 0], ["Zn", "3b", 0, 0, 0.5], ["Ga", "6c", 0, 0, 0.2494]], "relaxed_in": "r²SCAN", "starting_structure": "a calculated one from the Alexandria database"}, "ground_state": {"method": "r²SCAN", "program": "dft", "energy_above_hull_meV_per_atom": 7, "magnetic_order": "none"}, "notes_on_the_results": {"notes": ["The free electrons' plasma energy is 2.97 eV (3.0 across c and 2.9 along c). The mean ε₁ first rises through zero at 1.13 eV, but with an ε₂ of 25 that is too damped to count as a plasmon. The lowest zero that is sharp, or has little loss, is the plasmon at 13.82 eV.", "The mean ε₂ of the transitions between bands is already over 1 at 0.3 eV, the lowest energy that is looked at, so no onset is given. A clear window, in which it stays under 1 just above the plasmon, is looked for only where the plasmon lies under 5 eV.", "The absorption of a small sphere of it in water has no strong, clear peak between 0.5 and 5 eV, but rises to 63 μm² per μm³ by 5 eV. The sphere's plasmon needs ε₁ near −3.5 and a small ε₂.", "From 0.90 eV to 1.46 eV, ε₁ is negative for one polarisation and positive for another, and that is the widest of several such stretches. But to count as hyperbolic it has to be larger in size than ε₂ in both, and no such range is 0.05 eV wide. Within that stretch it comes nearest at 1.00 eV, where ε is −8.8 + 33i across c and 6.6 + 22i along c."]}, "run_times": {"this_property": ["r²SCAN single point with independent-particle optics (8 atoms, 500 k-points, 118 bands, k·p interpolation between the k-points): 67 s on 4 vCPUs (AMD EPYC)."]}}